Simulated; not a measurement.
{"formula": "C12H17NO3", "space_group": "P-1", "property": "effective masses", "method": {"name": "r²SCAN+rVV10 without spin–orbit coupling or phonons, as the bare bands' conductivity masses, averaged over each edge's carriers at 300 K", "program": "The DFT code and BoltzTraP2 26.3.1"}, "notes": ["A carrier's mass is the harmonic mean over directions.", "The distance to the next band is the least at one k-point, among the states within 0.1 eV of the edge.", "A density-of-states mass gives the effective density of states at 300 K, and can lie under the conductivity mass where a band isn't parabolic.", "Values are capped at 50 mₑ. A heavier mass is only rough, and the interpolation's noise can make it far too light.", "Coordinates of k are in the reciprocal axes of the conventional cell.", "The remaining notes are on the crystal's structure and ground state.", "In a crystal of molecules, the gap in r²SCAN+rVV10 was typically 35 to 45% narrower than by G₀W₀ in our tests."], "values": {"electron_mass_mₑ": 18, "electron_masses_by_direction_mₑ": {"at 3° from [110]": 7.1, "at 20° from [1−10]": "over 50", "at 20° from the normal to the ab plane": "over 50"}, "electron_density_of_states_mass_mₑ": 13, "effective_density_of_conduction_states_at_300_K_per_cm3": 1.2e+21, "conduction_bottom_at": "near k = (0.24, −0.35, 0.17)", "distance_to_the_next_conduction_band_eV": 0.11, "hole_mass_mₑ": "over 50", "hole_masses_by_direction_mₑ": {"at 16° from [110]": 46, "at 18° from the normal to the ab plane": "over 50", "at 7° from [1−10]": "over 50"}, "hole_density_of_states_mass_mₑ": 21, "effective_density_of_valence_states_at_300_K_per_cm3": 2.4e+21, "valence_top_at": "Γ", "distance_to_the_next_valence_band_eV": 0.33}, "structure": {"cell": {"a": 6.949, "b": 7.587, "c": 10.309, "alpha": 79.31, "beta": 80.2, "gamma": 80.43}, "sites": [["C", "2i", 0.0079, 0.2497, 0.4327], ["C", "2i", 0.04, 0.6905, 0.7983], ["C", "2i", 0.0735, 0.9755, 0.1788], ["C", "2i", 0.0659, 0.4576, 0.2302], ["C", "2i", 0.1462, 0.7542, 0.6584], ["C", "2i", 0.1341, 0.1632, 0.1629], ["C", "2i", 0.1785, 0.3296, 0.3358], ["C", "2i", 0.2409, 0.2185, 0.0216], ["C", "2i", 0.2884, 0.1802, 0.255], ["C", "2i", 0.3109, 0.4041, 0.408], ["C", "2i", 0.3824, 0.008, 0.3323], ["C", "2i", 0.4335, 0.272, 0.0366], ["H", "2i", 0.0359, 0.4357, 0.7261], ["H", "2i", 0.0243, 0.9199, 0.2821], ["H", "2i", 0.0491, 0.0156, 0.8769], ["H", "2i", 0.0496, 0.6618, 0.4934], ["H", "2i", 0.0588, 0.1181, 0.4877], ["H", "2i", 0.1384, 0.6512, 0.8741], ["H", "2i", 0.1615, 0.5194, 0.1445], ["H", "2i", 0.1588, 0.3314, 0.9622], ["H", "2i", 0.194, 0.8794, 0.1395], ["H", "2i", 0.1942, 0.8863, 0.6484], ["H", "2i", 0.2774, 0.658, 0.6361], ["H", "2i", 0.2739, 0.1073, 0.9636], ["H", "2i", 0.2745, 0.9324, 0.3987], ["H", "2i", 0.3949, 0.589, 0.2443], ["H", "2i", 0.4649, 0.9198, 0.2632], ["H", "2i", 0.4849, 0.0382, 0.3915], ["H", "2i", 0.4935, 0.5939, 0.3894], ["O", "2i", 0.3329, 0.3342, 0.5244], ["O", "2i", 0.4373, 0.6795, 0.0512], ["O", "2i", 0.4533, 0.2558, 0.1647], ["N", "2i", 0.3974, 0.5463, 0.3432]], "relaxed_in": "r²SCAN+rVV10", "starting_structure": "a measured one from the Crystallography Open Database"}, "ground_state": {"method": "r²SCAN+rVV10", "program": "dft", "energy_above_hull_meV_per_atom": 114, "magnetic_order": "none"}, "notes_on_the_results": {"notes": ["Electrons, whose edge lies at a point near k = (0.24, −0.35, 0.17): 7.11 mₑ at 3° from [110], 65 at 20° from [1−10] and 79 at 20° from the normal to the ab plane, with a harmonic mean of 17.8. Their density-of-states mass, with all bands and valleys, is 13.0 mₑ. At the edge's own wavevector, the next band lies 0.23 eV higher. Among the states within 0.1 eV of the edge, that vertical distance falls to about 0.11 eV.", "The valence band comes within 0.02 eV of its top at a point near k = (0.24, −0.35, 0.17) too.", "Holes, whose edge lies at Γ: 46.5 mₑ at 16° from [110], 220 at 18° from the normal to the ab plane and 700 at 7° from [1−10], with a harmonic mean of 110. Their band comes within 0.02 eV of that edge at a point near k = (0.24, −0.35, 0.17), where the gap counts as direct. Their density-of-states mass, with all bands and valleys, is 21.0 mₑ. At the edge's own wavevector, the next band lies 0.36 eV lower. Among the states within 0.1 eV of the edge, that vertical distance falls to about 0.33 eV.", "The remaining notes are on the crystal's structure and ground state.", "Its volume ends 6% smaller than in the measured structure from which it began. The calculation leaves out thermal and zero-point expansion."], "on_the_method": {"known_error": "We have no test on crystals of molecules or on bands as narrow as its electrons' and holes', whose masses depend strongly on the functional, and whose real carriers often hop as small polarons."}}, "run_times": {"this_property": ["r²SCAN+rVV10 single point with band energies, 5 runs (66 atoms, 18 k-points): from 13 s (bands at 1 k-point) to 90 s (bands at 320 k-points) on 16 vCPUs, summing to 3.5 min.", "BoltzTraP2, band interpolation and Boltzmann transport (66 atoms, 5 bands, 326 irreducible k-points): 3 s on 4 vCPUs (AMD EPYC).", "Together these used 55 vCPU-minutes."]}}